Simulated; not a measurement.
{"material": "amorphous SiO₂/largely crystalline HfO₂ with an oxide layer of 50% In and 50% Mo", "family": "dipole layers between amorphous silica and largely crystalline hafnia", "design": {"dopant": "Mo", "codopant": "In", "share": 50}, "added_cations_1e14_per_cm2": {"In": 3.63, "Mo": 3.63}, "method": "Learned potentials made this structure. NEP89 quenched the two films, and PET-MAD relaxed them, and then, with every mass set to 25 u, melted the middle of the stack at 5000 K, held it at 3200 K for 4.5 ps, cooled it to 1400 K in 9 ps and then to 100 K, and relaxed it. r²SCAN at 500 eV (PAW, Γ point, dipole correction) then relaxed it for up to 12 steps, towards 0.12 eV/Å. Atoms tagged 0 stayed where the potentials put them, and those tagged 2 moved as one body. The undoped stacks' and crystalline oxides' values were calculated beforehand in the DFT code, with the same PAW files. A threshold shift is the vacuum step of a blank, which is the same stack with a layer of HfO₂, less this stack's.", "check_against_measurements": "This method missed its check: for six elements, differences between mean shifts were 0.32 V off, where 0.25 was allowed and predicting no change gives 0.44. That supports a large change's direction, and not its size. The other quantities are unchecked. No measured shift was compared for In. No measured shift was compared for Mo.", "limits": "There is no silicon channel, gate metal or fixed charge, and the layer was put at the interface by hand. The potentials have no explicit long-range electrostatics. PET-MAD's energies favour large dipoles more than r²SCAN's do, so it probably exaggerates differences between layers. The slab's free faces can set its gap. The melt's height is fixed by an assumed volume for each oxide, which the added thickness mostly repeats.", "note": "This is one small glass. Its step scatters from glass to glass by 0.6 to 1.2 V, depending on the layer, so only the mean of many is a prediction. A state's shares are as the DFT code divides it among the atoms, and another division would give other shares.", "zero_of_the_shifts": "The blank only adds HfO₂ to HfO₂, which should shift nothing, yet its vacuum step lies 0.26 ± 0.05 V from that of the stack with no layer, for an unknown cause. So the zero of these shifts is unsure by about that much, and those from the blank were mostly more negative than the measured ones. This layer's mean shift is negative from the blank and positive from the stack with no layer, so the calculation doesn't show which way it moves a threshold.", "threshold_shift_of_all_cells_V": {"mean": -0.236, "standard_error": 0.079, "cells": 126, "mean_from_the_stack_with_no_layer": 0.022}, "r2SCAN": {"vacuum_step_hafnia_less_silica_eV": -1.968, "slab_gap_eV": 2.648, "highest_filled_state_shares": {"O": 0.95, "Si": 0.03, "Hf": 0.0, "Mo": 0.0, "In": 0.02}, "lowest_empty_state_shares": {"O": 0.41, "Si": 0.0, "Hf": 0.03, "Mo": 0.41, "In": 0.15}, "threshold_shift_V": 0.545, "largest_force_left_eV_per_angstrom": 0.116, "dopants": {"In": {"effective_coordination_number": 4.77, "oxygen_bond_angstrom": 2.123, "share_of_its_oxygens_on_Si": 0.22, "share_of_its_oxygens_on_Hf": 0.39}, "Mo": {"effective_coordination_number": 3.87, "oxygen_bond_angstrom": 1.775, "share_of_its_oxygens_on_Si": 0.12, "share_of_its_oxygens_on_Hf": 0.25}}, "Si_O_Si_bridges": 45, "oxygens_on_one_Si": 6, "O_O_bonds": 0}, "structure_from_the_learned_potentials": {"cell_angstrom": [10.5, 10.5, 30.0], "elements": "O O Si O O O O O O Si Si O Si Si Si O O O Si O O O Si O O O Si Si O O Si O O O Si O Si O O Si O O O O O Si O Si O Si Si O O Si Si Si O O O O O Si O O O O Si Si O O O O Hf Hf O Hf O O Hf O Hf O O Hf Hf O Hf O Hf O O O O O O Hf O O O O O Hf O Hf O O Hf Hf O O Hf O O O O O O O O O Hf O O O O Hf O O Hf Hf Hf O O Hf O Hf Hf O O O O O Hf O O Mo Mo O O O O In O O In O O O O O O O In O Mo O In Mo O O", "tags": "10000100011111010100010000011110100100011101110110011100100100010010101011121212111122212122221111112211112121212221212212112212111122222222112211111111111111111111111111", "positions_angstrom": [[5.358, 4.513, 10.191], [2.27, 1.735, 8.388], [4.449, 5.534, 6.191], [8.019, 7.15, 5.198], [8.524, 3.012, 6.423], [10.044, 5.435, 10.32], [5.318, 6.712, 5.45], [0.569, 9.319, 8.638], [6.514, 10.289, 7.688], [2.992, 0.782, 9.515], [1.917, 7.984, 11.746], [5.624, 8.704, 9.56], [0.697, 3.054, 12.61], [0.87, 0.32, 11.852], [6.81, 8.898, 8.506], [5.22, 1.459, 12.648], [5.598, 1.404, 5.825], [8.319, 9.023, 9.131], [6.651, 0.181, 6.09], [6.735, 7.722, 7.396], [9.37, 0.597, 7.842], [0.996, 1.474, 12.985], [8.494, 4.187, 7.535], [1.124, 5.967, 8.314], [9.398, 8.479, 6.889], [2.342, 7.92, 7.167], [1.857, 1.486, 6.8], [9.619, 3.853, 10.195], [4.496, 1.074, 10.132], [1.962, 6.7, 12.763], [8.363, 0.513, 12.048], [7.057, 4.287, 8.236], [4.132, 5.277, 12.412], [2.818, 5.676, 6.097], [5.484, 4.293, 8.58], [2.067, 3.901, 12.842], [4.62, 2.615, 6.323], [8.17, 0.663, 5.654], [8.886, 5.684, 7.119], [5.018, 8.288, 10.995], [1.295, 9.332, 12.39], [5.801, 6.931, 11.358], [1.88, 10.378, 6.569], [3.426, 8.134, 11.129], [0.302, 3.043, 10.999], [0.96, 6.057, 9.902], [4.791, 5.529, 7.786], [2.549, 5.274, 12.183], [5.359, 9.606, 11.901], [1.972, 9.331, 7.802], [1.638, 6.504, 6.847], [8.215, 3.625, 10.898], [8.496, 2.758, 19.687], [5.505, 5.344, 11.579], [9.27, 1.555, 6.519], [6.573, 7.714, 5.776], [0.993, 7.564, 10.487], [0.367, 1.914, 6.242], [4.869, 4.063, 5.591], [6.516, 10.251, 14.891], [4.868, 2.918, 7.925], [9.285, 6.987, 6.237], [3.149, 9.836, 8.794], [4.446, 1.583, 15.345], [9.59, 3.572, 8.563], [6.321, 9.27, 5.304], [5.561, 0.615, 11.265], [9.541, 9.507, 8.145], [1.963, 0.681, 10.73], [3.066, 2.214, 6.003], [2.212, 5.267, 10.587], [0.346, 6.641, 5.845], [4.877, 4.546, 20.563], [8.119, 4.413, 20.757], [9.698, 6.331, 17.067], [3.037, 0.736, 23.265], [6.566, 0.526, 21.113], [8.286, 9.827, 22.786], [4.668, 9.886, 20.687], [6.535, 7.422, 24.799], [9.897, 1.342, 19.393], [8.848, 7.939, 19.85], [1.38, 5.477, 19.102], [6.551, 1.878, 19.459], [10.036, 5.983, 23.276], [3.032, 4.609, 24.75], [8.29, 3.319, 24.372], [7.236, 7.54, 14.73], [4.788, 8.57, 24.37], [6.602, 5.796, 21.086], [1.288, 7.099, 22.984], [4.785, 1.854, 22.979], [4.787, 7.102, 22.981], [3.034, 9.86, 24.733], [3.083, 2.517, 17.678], [8.087, 9.565, 20.695], [10.068, 5.378, 20.992], [3.056, 0.586, 21.152], [6.307, 8.548, 20.427], [3.267, 7.066, 17.159], [10.035, 7.422, 24.799], [3.037, 5.982, 23.276], [4.715, 0.818, 19.243], [1.511, 4.351, 20.739], [9.868, 7.706, 14.126], [6.821, 8.318, 17.717], [6.536, 5.986, 23.273], [2.689, 1.588, 19.35], [10.04, 2.169, 24.792], [4.816, 6.146, 19.206], [8.287, 8.573, 24.371], [8.254, 5.528, 19.07], [8.292, 4.578, 22.793], [1.291, 1.853, 22.974], [1.282, 9.825, 22.786], [6.421, 3.243, 21.043], [6.539, 9.865, 24.742], [0.962, 7.964, 18.596], [4.792, 9.826, 22.787], [10.041, 4.611, 24.75], [10.1, 6.549, 19.075], [3.036, 2.166, 24.799], [6.46, 1.636, 17.344], [8.164, 1.604, 13.18], [4.782, 4.575, 22.793], [4.786, 3.318, 24.374], [4.427, 7.272, 14.693], [6.537, 4.612, 24.744], [2.909, 6.94, 19.139], [6.701, 6.985, 19.073], [4.847, 2.926, 16.938], [3.044, 5.775, 21.084], [8.285, 7.102, 22.982], [10.038, 0.734, 23.266], [6.536, 2.172, 24.795], [1.287, 8.569, 24.37], [6.536, 0.736, 23.267], [3.039, 7.419, 24.802], [10.036, 9.863, 24.741], [8.288, 1.853, 22.979], [8.01, 4.876, 14.922], [8.856, 3.544, 17.19], [1.289, 3.318, 24.372], [1.287, 4.574, 22.791], [3.443, 8.61, 19.891], [3.541, 8.281, 15.867], [5.011, 0.43, 14.192], [10.12, 3.778, 13.513], [9.777, 0.37, 21.048], [9.816, 0.334, 11.325], [9.08, 9.552, 16.067], [0.48, 9.339, 17.128], [6.522, 4.908, 12.774], [6.765, 5.712, 17.131], [5.925, 5.764, 14.693], [4.936, 4.317, 15.655], [0.914, 0.499, 18.331], [8.126, 0.238, 18.948], [4.519, 9.474, 16.654], [5.488, 3.55, 18.802], [7.145, 0.672, 10.93], [0.866, 2.602, 19.956], [8.19, 3.652, 12.968], [8.233, 9.547, 12.865], [8.543, 8.667, 14.448], [3.747, 9.767, 14.104], [6.946, 10.163, 17.021], [8.384, 5.096, 16.662], [3.253, 3.276, 20.427], [1.824, 8.862, 15.665]]}, "structure_after_r2SCAN": {"cell_angstrom": [10.5, 10.5, 30.0], "elements": "O O Si O O O O O O Si Si O Si Si Si O O O Si O O O Si O O O Si Si O O Si O O O Si O Si O O Si O O O O O Si O Si O Si Si O O Si Si Si O O O O O Si O O O O Si Si O O O O Hf Hf O Hf O O Hf O Hf O O Hf Hf O Hf O Hf O O O O O O Hf O O O O O Hf O Hf O O Hf Hf O O Hf O O O O O O O O O Hf O O O O Hf O O Hf Hf Hf O O Hf O Hf Hf O O O O O Hf O O Mo Mo O O O O In O O In O O O O O O O In O Mo O In Mo O O", "tags": "10000100011111010100010000011110100100011101110110011100100100010010101011121212111122212122221111112211112121212221212212112212111122222222112211111111111111111111111111", "positions_angstrom": [[5.292, 4.468, 10.182], [2.27, 1.735, 8.388], [4.449, 5.534, 6.191], [8.019, 7.15, 5.198], [8.524, 3.012, 6.423], [9.97, 5.413, 10.31], [5.318, 6.712, 5.45], [0.569, 9.319, 8.638], [6.514, 10.289, 7.688], [2.961, 0.775, 9.518], [1.868, 7.96, 11.722], [5.636, 8.672, 9.578], [0.58, 3.02, 12.636], [0.816, 0.293, 11.837], [6.81, 8.898, 8.506], [5.112, 1.337, 12.658], [5.598, 1.404, 5.825], [8.318, 9.023, 9.131], [6.651, 0.181, 6.09], [6.735, 7.722, 7.396], [9.37, 0.597, 7.842], [0.929, 1.444, 12.974], [8.494, 4.187, 7.535], [1.124, 5.967, 8.314], [9.398, 8.479, 6.889], [2.342, 7.92, 7.167], [1.857, 1.486, 6.8], [9.558, 3.827, 10.197], [4.464, 1.057, 10.133], [1.901, 6.697, 12.764], [8.291, 0.33, 12.06], [7.057, 4.287, 8.236], [4.028, 5.214, 12.407], [2.818, 5.676, 6.097], [5.484, 4.293, 8.58], [1.912, 3.916, 12.905], [4.62, 2.615, 6.323], [8.17, 0.663, 5.654], [8.886, 5.684, 7.119], [4.964, 8.219, 10.97], [1.268, 9.315, 12.362], [5.724, 6.86, 11.37], [1.88, 10.378, 6.569], [3.371, 8.076, 11.073], [0.224, 3.017, 11.02], [0.891, 6.031, 9.894], [4.791, 5.529, 7.786], [2.438, 5.248, 12.203], [5.264, 9.542, 11.908], [1.972, 9.331, 7.802], [1.638, 6.504, 6.847], [8.146, 3.557, 10.871], [7.906, 2.32, 19.723], [5.411, 5.273, 11.579], [9.27, 1.555, 6.519], [6.573, 7.714, 5.776], [0.921, 7.534, 10.485], [0.367, 1.914, 6.242], [4.869, 4.063, 5.591], [6.261, 9.92, 14.802], [4.868, 2.918, 7.925], [9.285, 6.987, 6.237], [3.149, 9.836, 8.794], [4.15, 1.186, 15.207], [9.59, 3.572, 8.563], [6.321, 9.27, 5.304], [5.507, 0.562, 11.259], [9.541, 9.507, 8.145], [1.911, 0.676, 10.718], [3.066, 2.214, 6.003], [2.116, 5.225, 10.608], [0.346, 6.641, 5.845], [4.278, 4.154, 20.464], [7.52, 4.017, 20.687], [9.212, 5.858, 17.026], [2.427, 0.315, 23.188], [5.971, 0.117, 21.049], [7.677, 9.406, 22.71], [4.072, 9.483, 20.617], [5.926, 7.002, 24.723], [9.321, 0.949, 19.304], [8.278, 7.531, 19.825], [0.803, 5.091, 19.044], [5.954, 1.482, 19.399], [9.427, 5.562, 23.2], [2.423, 4.188, 24.673], [7.68, 2.898, 24.296], [6.955, 7.173, 14.536], [4.178, 8.149, 24.294], [6.009, 5.402, 21.0], [0.678, 6.678, 22.907], [4.176, 1.433, 22.903], [4.177, 6.681, 22.905], [2.425, 9.439, 24.656], [2.571, 2.071, 17.562], [7.498, 9.17, 20.616], [9.469, 4.987, 20.928], [2.47, 0.198, 21.067], [5.719, 8.165, 20.274], [2.804, 6.907, 17.143], [9.425, 7.001, 24.722], [2.427, 5.562, 23.2], [4.144, 0.394, 19.172], [0.918, 3.947, 20.665], [9.622, 7.403, 14.088], [6.378, 7.886, 17.605], [5.926, 5.565, 23.197], [2.116, 1.198, 19.248], [9.431, 1.748, 24.716], [4.239, 5.756, 19.102], [7.677, 8.152, 24.295], [7.696, 5.112, 18.977], [7.682, 4.157, 22.717], [0.681, 1.432, 22.898], [0.672, 9.404, 22.709], [5.803, 2.854, 20.97], [5.929, 9.444, 24.666], [0.406, 7.566, 18.5], [4.182, 9.405, 22.71], [9.432, 4.19, 24.674], [9.538, 6.176, 19.027], [2.427, 1.745, 24.723], [5.934, 1.26, 17.299], [8.076, 1.407, 13.201], [4.173, 4.154, 22.717], [4.176, 2.898, 24.298], [4.115, 6.949, 14.777], [5.928, 4.191, 24.668], [2.331, 6.554, 19.068], [6.134, 6.583, 18.964], [4.33, 2.531, 16.824], [2.457, 5.366, 21.016], [7.676, 6.681, 22.906], [9.429, 0.313, 23.19], [5.927, 1.751, 24.719], [0.677, 8.148, 24.294], [5.927, 0.316, 23.191], [2.43, 6.998, 24.726], [9.426, 9.442, 24.665], [7.678, 1.432, 22.903], [7.626, 4.319, 14.968], [8.436, 3.059, 17.292], [0.68, 2.897, 24.296], [0.677, 4.153, 22.715], [2.823, 8.176, 19.916], [3.193, 8.046, 15.818], [4.785, 0.087, 14.036], [9.945, 3.678, 13.521], [9.183, -0.021, 20.964], [9.755, 0.234, 11.346], [8.68, 9.164, 16.013], [0.068, 8.977, 17.033], [6.381, 4.741, 12.76], [6.28, 5.285, 17.006], [5.574, 5.398, 14.702], [4.472, 3.944, 15.558], [0.4, 0.11, 18.296], [7.551, -0.172, 18.87], [4.198, 9.221, 16.612], [4.911, 3.159, 18.718], [7.087, 0.56, 10.932], [0.276, 2.212, 19.875], [8.03, 3.444, 12.933], [8.108, 9.342, 12.812], [8.257, 8.329, 14.355], [3.55, 9.38, 13.963], [6.466, 9.773, 16.953], [7.934, 4.591, 16.699], [2.657, 2.895, 20.313], [1.496, 8.697, 15.59]]}, "run_times": ["melt and quench of 2 cells with the learned potential PET-MAD, 64 runs (170 atoms): 1,964 to 9,350 s each on 4 vCPUs (AMD EPYC, Intel Xeon).", "r²SCAN relaxation, 128 runs (170 atoms): 116 to 1,309 s each on 16 vCPUs (AMD EPYC, Intel Xeon).", "HSE06 single point, 4 runs (170 atoms): 805 to 995 s each on 16 vCPUs (Intel Xeon)."]}